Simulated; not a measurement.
{"material": "amorphous Al₀.₆Dy₀.₄O₁.₅ on GaN", "family": "amorphous insulators on GaN and silicon carbide", "design": {"channel": "GaN", "host": "Al", "guest": "Dy", "share": 0.4, "nitrogen": 0}, "what": "one periodic stack of amorphous Al₀.₆Dy₀.₄O₁.₅ and GaN(0001), with two interfaces", "formula": "Al29Dy19Ga120H18N120O81", "method": "Quenched from the melt with the learned potential PET-MAD, and partly relaxed in r²SCAN (our DFT code) with the channel's inner planes held. The barriers use this stack's line-up, HSE06 edges for the channel, and dielectric-dependent PBE0 edges for the vibrating glass. The channel is two mirrored halves, whose backs are capped with hydrogen and face each other across a gap.", "check_against_measurements": {"summary": "Barriers for holes were compared with 18 photoemission values from three groups, mostly of simple oxides on GaN. A change of insulator within one group's values was 0.63 eV off, against 1.03 eV for predicting no change, but among the metal oxides alone it was hardly better than predicting no change. Barriers for electrons failed the same check (1.6 eV off, no better than no change), and oxynitrides, the interface's own dipole and the other properties are unchecked.", "properties": {"barrier for holes": {"bar": "missed, with an error in a change of 0.63 eV, where 0.5 was allowed and predicting no change gives 1.03", "least_change_taken_as_resolved": "0.65 eV"}}, "failed": {"barrier for electrons": "an error in a change of 1.63 eV, against a bar of 0.50 and 1.60 for predicting no change"}}, "known_limit": "Against 12 measured cases on GaN and SiC, ten of this method's conduction edges were within about 0.8 eV, as often high as low. MgO's was about 3 eV too low, and that of an oxide of Al and Ti 1.5 eV too high. So a change in the barrier for electrons between insulators was no better than predicting none. Where our DFT code holds a lanthanide's 4f shell in the core, it uses pslibrary's PAW files with an added f projector. That projector was set by agreement with VASP, so a repeat in VASP isn't wholly independent.", "caveats": ["The learned potential treated Dy as Y. DFT has Dy with its 4f shell in the core, so the edges leave out any 4f levels.", "By our own rule, a cell is partly crystallised if its cations' strongest Bragg peak is over half a perfect crystal's. Glassy ones have 0.15 to 0.4 of it, and some lie between.", "The hybrid's gaps of these glasses can miss those of real films by about 2 eV either way. Silica's is 9.9 eV against a measured 8.9 (Afanas'ev and Stesmans, 2000), and MgO's barriers on GaN are 2.3 eV for holes and 0.1 for electrons, against a measured 1.2 and 2.8 (Supardan and colleagues, 2019)."], "against_photoemission": "This very pair wasn't compared. In the check's Al₂O₃ on GaN, the insulator's conduction edge over the channel's valence edge is 0.13 eV above the median of 3 series of measurements (whose values span 0.8 eV), and the barrier for holes is within 0.1 eV of the median of 2 series of measurements (whose values span 0.8 eV). In the check's Al₀.₆₄Ti₀.₃₆O₁.₆₈ on GaN, the insulator's conduction edge over the channel's valence edge is 1.55 eV above one group's measured value, and the barrier for holes is 0.66 eV above one group's measured value. This design may miss by another amount.", "quench_ps": 13.8, "partly_crystallised": false, "strongest_bragg_peak_of_the_cations": 0.167, "barriers_ev": {"electrons": 2.171, "holes": 1.2}, "r2scan_gap_at_one_k_point_ev": 1.968, "largest_force_left_ev_angstrom": 0.063, "structure_from_learned_potential": {"lattice_angstrom": [[9.567, 5.524, 0.0], [-9.567, 5.524, 0.0], [0.0, 0.0, 46.619]], "sites_fractional": [["Ga", 0.0054, 0.5109, 0.6017], ["Ga", 0.1703, 0.8372, 0.6016], ["Ga", 0.9995, 0.998, 0.5996], ["Ga", 0.1632, 0.327, 0.603], ["Ga", 0.3274, 0.6641, 0.6015], ["Ga", 0.3351, 0.1663, 0.6001], ["Ga", 0.4963, 0.5011, 0.6013], ["Ga", 0.6646, 0.8334, 0.6002], ["Ga", 0.4955, 0.9932, 0.6039], ["Ga", 0.6628, 0.3375, 0.6034], ["Ga", 0.8317, 0.6658, 0.6025], ["Ga", 0.8323, 0.1685, 0.5945], ["N", 0.1688, 0.6714, 0.5864], ["N", 0.3378, 0.0021, 0.5873], ["N", 0.166, 0.1648, 0.5875], ["N", 0.3267, 0.4951, 0.5883], ["N", 0.4973, 0.8303, 0.5879], ["N", 0.4999, 0.3369, 0.5874], ["N", 0.6644, 0.6662, 0.5879], ["N", 0.8326, 0.0014, 0.5868], ["N", 0.6629, 0.1673, 0.5899], ["N", 0.8316, 0.499, 0.5887], ["N", 0.9994, 0.831, 0.5878], ["N", 0.0006, 0.3373, 0.5889], ["Ga", 0.1674, 0.6678, 0.5456], ["Ga", 0.3337, 0.9997, 0.546], ["Ga", 0.1671, 0.1669, 0.5458], ["Ga", 0.3327, 0.4995, 0.5464], ["Ga", 0.499, 0.8329, 0.5462], ["Ga", 0.5002, 0.3342, 0.546], ["Ga", 0.6665, 0.6659, 0.5461], ["Ga", 0.8332, 0.9987, 0.5447], ["Ga", 0.6635, 0.1667, 0.5461], ["Ga", 0.833, 0.5, 0.5467], ["Ga", 0.0002, 0.832, 0.5461], ["Ga", 0.0025, 0.3362, 0.5457], ["N", 0.0, 0.5, 0.5324], ["N", 0.1667, 0.8333, 0.5324], ["N", 0.0, 0.0, 0.5324], ["N", 0.1667, 0.3333, 0.5324], ["N", 0.3333, 0.6667, 0.5324], ["N", 0.3333, 0.1667, 0.5324], ["N", 0.5, 0.5, 0.5324], ["N", 0.6667, 0.8333, 0.5324], ["N", 0.5, 0.0, 0.5324], ["N", 0.6667, 0.3333, 0.5324], ["N", 0.8333, 0.6667, 0.5324], ["N", 0.8333, 0.1667, 0.5324], ["Ga", 0.0, 0.5, 0.4904], ["Ga", 0.1667, 0.8333, 0.4904], ["Ga", 0.0, 0.0, 0.4904], ["Ga", 0.1667, 0.3333, 0.4904], ["Ga", 0.3333, 0.6667, 0.4904], ["Ga", 0.3333, 0.1667, 0.4904], ["Ga", 0.5, 0.5, 0.4904], ["Ga", 0.6667, 0.8333, 0.4904], ["Ga", 0.5, 0.0, 0.4904], ["Ga", 0.6667, 0.3333, 0.4904], ["Ga", 0.8333, 0.6667, 0.4904], ["Ga", 0.8333, 0.1667, 0.4904], ["N", 0.1667, 0.6667, 0.4767], ["N", 0.3333, 1.0, 0.4767], ["N", 0.1667, 0.1667, 0.4767], ["N", 0.3333, 0.5, 0.4767], ["N", 0.5, 0.8333, 0.4767], ["N", 0.5, 0.3333, 0.4767], ["N", 0.6667, 0.6667, 0.4767], ["N", 0.8333, 1.0, 0.4767], ["N", 0.6667, 0.1667, 0.4767], ["N", 0.8333, 0.5, 0.4767], ["N", 0.0, 0.8333, 0.4767], ["N", 1.0, 0.3333, 0.4767], ["Ga", 0.1667, 0.6667, 0.4347], ["Ga", 0.3333, 1.0, 0.4347], ["Ga", 0.1667, 0.1667, 0.4347], ["Ga", 0.3333, 0.5, 0.4347], ["Ga", 0.5, 0.8333, 0.4347], ["Ga", 0.5, 0.3333, 0.4347], ["Ga", 0.6667, 0.6667, 0.4347], ["Ga", 0.8333, 1.0, 0.4347], ["Ga", 0.6667, 0.1667, 0.4347], ["Ga", 0.8333, 0.5, 0.4347], ["Ga", 0.0, 0.8333, 0.4347], ["Ga", 1.0, 0.3333, 0.4347], ["N", 0.0, 0.5, 0.421], ["N", 0.1667, 0.8333, 0.421], ["N", 0.0, 0.0, 0.421], ["N", 0.1667, 0.3333, 0.421], ["N", 0.3333, 0.6667, 0.421], ["N", 0.3333, 0.1667, 0.421], ["N", 0.5, 0.5, 0.421], ["N", 0.6667, 0.8333, 0.421], ["N", 0.5, 0.0, 0.421], ["N", 0.6667, 0.3333, 0.421], ["N", 0.8333, 0.6667, 0.421], ["N", 0.8333, 0.1667, 0.421], ["Ga", 0.0, 0.5, 0.379], ["Ga", 0.1667, 0.8333, 0.379], ["Ga", 0.0, 0.0, 0.379], ["Ga", 0.1667, 0.3333, 0.379], ["Ga", 0.3333, 0.6667, 0.379], ["Ga", 0.3333, 0.1667, 0.379], ["Ga", 0.5, 0.5, 0.379], ["Ga", 0.6667, 0.8333, 0.379], ["Ga", 0.5, 0.0, 0.379], ["Ga", 0.6667, 0.3333, 0.379], ["Ga", 0.8333, 0.6667, 0.379], ["Ga", 0.8333, 0.1667, 0.379], ["N", 0.1667, 0.6667, 0.3653], ["N", 0.3333, 1.0, 0.3653], ["N", 0.1667, 0.1667, 0.3653], ["N", 0.3333, 0.5, 0.3653], ["N", 0.5, 0.8333, 0.3653], ["N", 0.5, 0.3333, 0.3653], ["N", 0.6667, 0.6667, 0.3653], ["N", 0.8333, 1.0, 0.3653], ["N", 0.6667, 0.1667, 0.3653], ["N", 0.8333, 0.5, 0.3653], ["N", 0.0, 0.8333, 0.3653], ["N", 1.0, 0.3333, 0.3653], ["H", 0.3333, 1.0, 0.3434], ["H", 0.1667, 0.1667, 0.3434], ["H", 0.3333, 0.5, 0.3434], ["H", 0.5, 0.8333, 0.3434], ["H", 0.6667, 0.6667, 0.3434], ["H", 0.6667, 0.1667, 0.3434], ["H", 0.8333, 0.5, 0.3434], ["H", 0.0, 0.8333, 0.3434], ["H", 1.0, 0.3333, 0.3434], ["Ga", 0.9921, 0.4953, 0.0008], ["Ga", 0.1684, 0.833, 0.0005], ["Ga", 0.0035, 0.9982, 0.9977], ["Ga", 0.1673, 0.3365, 0.9998], ["Ga", 0.334, 0.6642, 0.0024], ["Ga", 0.3372, 0.1676, 0.0005], ["Ga", 0.5007, 0.4992, 0.9982], ["Ga", 0.669, 0.8362, 0.9986], ["Ga", 0.5004, 0.9972, 0.0026], ["Ga", 0.6607, 0.3276, 0.9978], ["Ga", 0.8306, 0.6625, 0.9987], ["Ga", 0.8366, 0.1655, 0.0039], ["N", 0.1627, 0.663, 0.0133], ["N", 0.3331, 0.9988, 0.015], ["N", 0.1672, 0.1678, 0.0121], ["N", 0.3345, 0.4981, 0.0139], ["N", 0.5014, 0.8302, 0.0149], ["N", 0.501, 0.3339, 0.0135], ["N", 0.6665, 0.6669, 0.0125], ["N", 0.8387, 0.9974, 0.0142], ["N", 0.6662, 0.1668, 0.014], ["N", 0.8261, 0.4953, 0.0135], ["N", 0.9993, 0.8295, 0.0128], ["N", 0.0035, 0.3366, 0.0152], ["Ga", 0.1658, 0.6662, 0.0557], ["Ga", 0.3331, 0.9999, 0.0562], ["Ga", 0.1661, 0.1665, 0.0549], ["Ga", 0.3339, 0.4992, 0.0557], ["Ga", 0.5011, 0.8329, 0.0562], ["Ga", 0.5008, 0.3339, 0.0553], ["Ga", 0.6665, 0.6667, 0.0547], ["Ga", 0.8342, 0.9985, 0.0557], ["Ga", 0.6665, 0.1678, 0.0559], ["Ga", 0.8317, 0.4993, 0.0553], ["Ga", 0.9994, 0.8328, 0.0551], ["Ga", 0.0014, 0.3345, 0.0564], ["N", 0.0, 0.5, 0.0694], ["N", 0.1667, 0.8333, 0.0694], ["N", 0.0, 0.0, 0.0694], ["N", 0.1667, 0.3333, 0.0694], ["N", 0.3333, 0.6667, 0.0694], ["N", 0.3333, 0.1667, 0.0694], ["N", 0.5, 0.5, 0.0694], ["N", 0.6667, 0.8333, 0.0694], ["N", 0.5, 0.0, 0.0694], ["N", 0.6667, 0.3333, 0.0694], ["N", 0.8333, 0.6667, 0.0694], ["N", 0.8333, 0.1667, 0.0694], ["Ga", 0.0, 0.5, 0.1114], ["Ga", 0.1667, 0.8333, 0.1114], ["Ga", 0.0, 0.0, 0.1114], ["Ga", 0.1667, 0.3333, 0.1114], ["Ga", 0.3333, 0.6667, 0.1114], ["Ga", 0.3333, 0.1667, 0.1114], ["Ga", 0.5, 0.5, 0.1114], ["Ga", 0.6667, 0.8333, 0.1114], ["Ga", 0.5, 0.0, 0.1114], ["Ga", 0.6667, 0.3333, 0.1114], ["Ga", 0.8333, 0.6667, 0.1114], ["Ga", 0.8333, 0.1667, 0.1114], ["N", 0.1667, 0.6667, 0.1252], ["N", 0.3333, 1.0, 0.1252], ["N", 0.1667, 0.1667, 0.1252], ["N", 0.3333, 0.5, 0.1252], ["N", 0.5, 0.8333, 0.1252], ["N", 0.5, 0.3333, 0.1252], ["N", 0.6667, 0.6667, 0.1252], ["N", 0.8333, 1.0, 0.1252], ["N", 0.6667, 0.1667, 0.1252], ["N", 0.8333, 0.5, 0.1252], ["N", 0.0, 0.8333, 0.1252], ["N", 1.0, 0.3333, 0.1252], ["Ga", 0.1667, 0.6667, 0.1671], ["Ga", 0.3333, 1.0, 0.1671], ["Ga", 0.1667, 0.1667, 0.1671], ["Ga", 0.3333, 0.5, 0.1671], ["Ga", 0.5, 0.8333, 0.1671], ["Ga", 0.5, 0.3333, 0.1671], ["Ga", 0.6667, 0.6667, 0.1671], ["Ga", 0.8333, 1.0, 0.1671], ["Ga", 0.6667, 0.1667, 0.1671], ["Ga", 0.8333, 0.5, 0.1671], ["Ga", 0.0, 0.8333, 0.1671], ["Ga", 1.0, 0.3333, 0.1671], ["N", 0.0, 0.5, 0.1809], ["N", 0.1667, 0.8333, 0.1809], ["N", 0.0, 0.0, 0.1809], ["N", 0.1667, 0.3333, 0.1809], ["N", 0.3333, 0.6667, 0.1809], ["N", 0.3333, 0.1667, 0.1809], ["N", 0.5, 0.5, 0.1809], ["N", 0.6667, 0.8333, 0.1809], ["N", 0.5, 0.0, 0.1809], ["N", 0.6667, 0.3333, 0.1809], ["N", 0.8333, 0.6667, 0.1809], ["N", 0.8333, 0.1667, 0.1809], ["Ga", 0.0, 0.5, 0.2228], ["Ga", 0.1667, 0.8333, 0.2228], ["Ga", 0.0, 0.0, 0.2228], ["Ga", 0.1667, 0.3333, 0.2228], ["Ga", 0.3333, 0.6667, 0.2228], ["Ga", 0.3333, 0.1667, 0.2228], ["Ga", 0.5, 0.5, 0.2228], ["Ga", 0.6667, 0.8333, 0.2228], ["Ga", 0.5, 0.0, 0.2228], ["Ga", 0.6667, 0.3333, 0.2228], ["Ga", 0.8333, 0.6667, 0.2228], ["Ga", 0.8333, 0.1667, 0.2228], ["N", 0.1667, 0.6667, 0.2366], ["N", 0.3333, 1.0, 0.2366], ["N", 0.1667, 0.1667, 0.2366], ["N", 0.3333, 0.5, 0.2366], ["N", 0.5, 0.8333, 0.2366], ["N", 0.5, 0.3333, 0.2366], ["N", 0.6667, 0.6667, 0.2366], ["N", 0.8333, 1.0, 0.2366], ["N", 0.6667, 0.1667, 0.2366], ["N", 0.8333, 0.5, 0.2366], ["N", 0.0, 0.8333, 0.2366], ["N", 1.0, 0.3333, 0.2366], ["H", 0.3333, 1.0, 0.2584], ["H", 0.1667, 0.1667, 0.2584], ["H", 0.3333, 0.5, 0.2584], ["H", 0.5, 0.8333, 0.2584], ["H", 0.6667, 0.6667, 0.2584], ["H", 0.6667, 0.1667, 0.2584], ["H", 0.8333, 0.5, 0.2584], ["H", 0.0, 0.8333, 0.2584], ["H", 1.0, 0.3333, 0.2584], ["O", 0.6645, 0.8358, 0.7367], ["O", 0.0278, 0.6953, 0.6856], ["Al", 0.391, 0.5728, 0.6617], ["O", 0.8294, 0.4949, 0.9066], ["Al", 0.3517, 0.8362, 0.9494], ["Al", 0.5071, 0.4962, 0.9239], ["O", 0.2528, 0.6497, 0.8143], ["O", 0.9024, 0.7311, 0.754], ["O", 0.7798, 0.462, 0.7136], ["O", 0.9769, 0.9833, 0.6389], ["Al", 0.5156, 0.7043, 0.7199], ["Al", 0.2002, 0.3105, 0.8406], ["O", 0.6451, 0.3597, 0.6425], ["Al", 0.0188, 0.8421, 0.8775], ["Dy", 0.8374, 0.0402, 0.7154], ["O", 0.4767, 0.4873, 0.9599], ["Al", 0.7495, 0.5627, 0.8839], ["Dy", 0.9167, 0.0952, 0.8786], ["O", 0.2984, 0.0989, 0.8004], ["Al", 0.1003, 0.6236, 0.8312], ["Dy", 0.3509, 0.9742, 0.8807], ["Dy", 0.8473, 0.5042, 0.67], ["Dy", 0.6681, 0.4967, 0.7466], ["O", 0.8589, 0.4743, 0.7692], ["O", 0.5015, 0.7243, 0.795], ["Dy", 0.3539, 0.0184, 0.673], ["O", 0.5393, 0.1084, 0.913], ["O", 0.6849, 0.8494, 0.6397], ["O", 0.0451, 0.1835, 0.691], ["Al", 0.992, 0.6523, 0.7704], ["Al", 0.093, 0.3461, 0.6749], ["O", 0.8594, 0.1801, 0.9658], ["O", 0.0185, 0.6822, 0.8067], ["Dy", 0.8271, 0.8275, 0.9332], ["O", 0.5103, 0.7202, 0.682], ["O", 0.7105, 0.9286, 0.904], ["O", 0.8194, 0.2004, 0.7441], ["Al", 0.4229, 0.7257, 0.8284], ["Dy", 0.7878, 0.4502, 0.8149], ["O", 0.1446, 0.6502, 0.8675], ["O", 0.0272, 0.5581, 0.6392], ["Al", 0.1913, 0.9988, 0.9438], ["O", 0.1544, 0.3748, 0.96], ["Al", 0.8272, 0.8309, 0.6545], ["O", 0.8234, 0.6402, 0.9586], ["O", 0.9738, 0.3953, 0.685], ["O", 0.9918, 0.0016, 0.7416], ["O", 0.7704, 0.8875, 0.7866], ["O", 0.4579, 0.2963, 0.7571], ["O", 0.093, 0.7958, 0.906], ["O", 0.0724, 0.1325, 0.8311], ["O", 0.3508, 0.2999, 0.8505], ["O", 0.794, 0.1984, 0.8652], ["O", 0.2079, 0.8553, 0.6398], ["Dy", 0.9574, 0.4153, 0.7314], ["Dy", 0.9657, 0.402, 0.88], ["Al", 0.1473, 0.0208, 0.822], ["O", 0.1705, 0.0318, 0.6828], ["Dy", 0.5188, 0.7526, 0.89], ["O", 0.3434, 0.1491, 0.9615], ["Dy", 0.2805, 0.5553, 0.7736], ["O", 0.818, 0.6771, 0.6416], ["Al", 0.9836, 0.33, 0.9468], ["O", 0.3068, 0.6401, 0.6405], ["O", 0.6478, 0.3277, 0.9564], ["O", 0.4382, 0.289, 0.6909], ["O", 0.2933, 0.7923, 0.6879], ["O", 0.122, 0.2741, 0.6414], ["Al", 0.2729, 0.7784, 0.7257], ["O", 0.8348, 0.1449, 0.8044], ["O", 0.1228, 0.5243, 0.9197], ["Al", 0.1606, 0.6843, 0.9038], ["O", 0.6451, 0.2353, 0.7969], ["O", 0.9593, 0.4528, 0.8346], ["O", 0.4655, 0.8709, 0.8517], ["O", 0.6614, 0.6306, 0.906], ["Al", 0.2649, 0.5264, 0.9391], ["O", 0.9133, 0.2394, 0.9148], ["Dy", 0.4362, 0.3419, 0.8051], ["O", 0.4902, 0.5412, 0.7317], ["Dy", 0.4233, 0.0857, 0.7666], ["O", 0.1223, 0.6569, 0.7473], ["O", 0.2704, 0.4493, 0.685], ["O", 0.5002, 0.9757, 0.9635], ["Dy", 0.307, 0.3321, 0.7212], ["O", 0.351, 0.178, 0.6391], ["O", 0.2762, 0.3982, 0.8064], ["Al", 0.6071, 0.8564, 0.7706], ["O", 0.5017, 0.9712, 0.6427], ["O", 0.1569, 0.9347, 0.8527], ["O", 0.9636, 0.9415, 0.8964], ["O", 0.3918, 0.7303, 0.7395], ["O", 0.4919, 0.1553, 0.8553], ["O", 0.8621, 0.7036, 0.861], ["Al", 0.8976, 0.0308, 0.8133], ["O", 0.0318, 0.9767, 0.9583], ["Al", 0.9113, 0.8831, 0.7685], ["Dy", 0.6413, 0.0864, 0.837], ["Dy", 0.7078, 0.722, 0.8269], ["O", 0.2931, 0.9464, 0.7321], ["O", 0.6511, 0.5349, 0.7966], ["O", 0.8564, 0.8637, 0.6903], ["Dy", 0.0306, 0.8629, 0.7114], ["O", 0.6735, 0.0154, 0.6886], ["O", 0.6466, 0.4458, 0.8559], ["O", 0.4957, 0.3437, 0.9076], ["O", 0.4682, 0.4853, 0.6419], ["Al", 0.4885, 0.3013, 0.8697], ["O", 0.1034, 0.3245, 0.8679], ["O", 0.3882, 0.5503, 0.9129], ["Dy", 0.6915, 0.0669, 0.9345], ["O", 0.9408, 0.4572, 0.9614], ["O", 0.9893, 0.9251, 0.8025], ["O", 0.7866, 0.941, 0.8426], ["Al", 0.4694, 0.1992, 0.9317], ["O", 0.5104, 0.6561, 0.8489], ["O", 0.5777, 0.9988, 0.7744], ["O", 0.2074, 0.8555, 0.9602], ["O", 0.3282, 0.6745, 0.9622], ["O", 0.29, 0.0729, 0.9127], ["O", 0.16, 0.4026, 0.7423], ["Al", 0.4813, 0.3371, 0.6557], ["Al", 0.159, 0.7034, 0.6608], ["Al", 0.7398, 0.1653, 0.7773], ["O", 0.6935, 0.867, 0.96], ["Al", 0.0987, 0.1134, 0.6625], ["O", 0.3455, 0.8006, 0.9118], ["Al", 0.5806, 0.8923, 0.6638], ["Al", 0.8083, 0.4827, 0.9445]]}, "structure_after_r2scan": {"lattice_angstrom": [[9.567, 5.524, 0.0], [-9.567, 5.524, 0.0], [0.0, 0.0, 46.619]], "sites_fractional": [["Ga", 0.0048, 0.5098, 0.602], ["Ga", 0.17, 0.8365, 0.6028], ["Ga", 0.0003, 0.9992, 0.6001], ["Ga", 0.1628, 0.3285, 0.6029], ["Ga", 0.3269, 0.6643, 0.6019], ["Ga", 0.3291, 0.1658, 0.6007], ["Ga", 0.4959, 0.5017, 0.6019], ["Ga", 0.6656, 0.8334, 0.6002], ["Ga", 0.496, 0.9929, 0.6048], ["Ga", 0.6601, 0.3356, 0.6037], ["Ga", 0.8322, 0.6656, 0.603], ["Ga", 0.8327, 0.1685, 0.5954], ["N", 0.1683, 0.6715, 0.5867], ["N", 0.3376, 0.0036, 0.5884], ["N", 0.1638, 0.1655, 0.587], ["N", 0.3275, 0.4965, 0.5884], ["N", 0.4977, 0.8307, 0.5883], ["N", 0.4965, 0.3352, 0.5881], ["N", 0.6645, 0.6656, 0.5881], ["N", 0.8334, 0.0017, 0.587], ["N", 0.6627, 0.1668, 0.5901], ["N", 0.83, 0.4978, 0.5891], ["N", 0.0001, 0.8315, 0.5881], ["N", 0.9999, 0.3373, 0.5887], ["Ga", 0.1674, 0.6681, 0.5459], ["Ga", 0.3337, 1.0, 0.5467], ["Ga", 0.1668, 0.1669, 0.5458], ["Ga", 0.3328, 0.4997, 0.5465], ["Ga", 0.4989, 0.8329, 0.5465], ["Ga", 0.4995, 0.3339, 0.5464], ["Ga", 0.6664, 0.6658, 0.5463], ["Ga", 0.8336, 0.999, 0.545], ["Ga", 0.6636, 0.1666, 0.5464], ["Ga", 0.8328, 0.4999, 0.5469], ["Ga", 0.0005, 0.8322, 0.5464], ["Ga", 0.0022, 0.336, 0.5459], ["N", 0.0, 0.5, 0.5324], ["N", 0.1667, 0.8333, 0.5324], ["N", 0.0, 0.0, 0.5324], ["N", 0.1667, 0.3333, 0.5324], ["N", 0.3333, 0.6667, 0.5324], ["N", 0.3333, 0.1667, 0.5324], ["N", 0.5, 0.5, 0.5324], ["N", 0.6667, 0.8333, 0.5324], ["N", 0.5, 0.0, 0.5324], ["N", 0.6667, 0.3333, 0.5324], ["N", 0.8333, 0.6667, 0.5324], ["N", 0.8333, 0.1667, 0.5324], ["Ga", 0.0, 0.5, 0.4904], ["Ga", 0.1667, 0.8333, 0.4904], ["Ga", 0.0, 0.0, 0.4904], ["Ga", 0.1667, 0.3333, 0.4904], ["Ga", 0.3333, 0.6667, 0.4904], ["Ga", 0.3333, 0.1667, 0.4904], ["Ga", 0.5, 0.5, 0.4904], ["Ga", 0.6667, 0.8333, 0.4904], ["Ga", 0.5, 0.0, 0.4904], ["Ga", 0.6667, 0.3333, 0.4904], ["Ga", 0.8333, 0.6667, 0.4904], ["Ga", 0.8333, 0.1667, 0.4904], ["N", 0.1667, 0.6667, 0.4767], ["N", 0.3333, 1.0, 0.4767], ["N", 0.1667, 0.1667, 0.4767], ["N", 0.3333, 0.5, 0.4767], ["N", 0.5, 0.8333, 0.4767], ["N", 0.5, 0.3333, 0.4767], ["N", 0.6667, 0.6667, 0.4767], ["N", 0.8333, 1.0, 0.4767], ["N", 0.6667, 0.1667, 0.4767], ["N", 0.8333, 0.5, 0.4767], ["N", 0.0, 0.8333, 0.4767], ["N", 1.0, 0.3333, 0.4767], ["Ga", 0.1667, 0.6667, 0.4347], ["Ga", 0.3333, 1.0, 0.4347], ["Ga", 0.1667, 0.1667, 0.4347], ["Ga", 0.3333, 0.5, 0.4347], ["Ga", 0.5, 0.8333, 0.4347], ["Ga", 0.5, 0.3333, 0.4347], ["Ga", 0.6667, 0.6667, 0.4347], ["Ga", 0.8333, 1.0, 0.4347], ["Ga", 0.6667, 0.1667, 0.4347], ["Ga", 0.8333, 0.5, 0.4347], ["Ga", 0.0, 0.8333, 0.4347], ["Ga", 1.0, 0.3333, 0.4347], ["N", 0.0, 0.5, 0.421], ["N", 0.1667, 0.8333, 0.421], ["N", 0.0, 0.0, 0.421], ["N", 0.1667, 0.3333, 0.421], ["N", 0.3333, 0.6667, 0.421], ["N", 0.3333, 0.1667, 0.421], ["N", 0.5, 0.5, 0.421], ["N", 0.6667, 0.8333, 0.421], ["N", 0.5, 0.0, 0.421], ["N", 0.6667, 0.3333, 0.421], ["N", 0.8333, 0.6667, 0.421], ["N", 0.8333, 0.1667, 0.421], ["Ga", 0.0, 0.5, 0.379], ["Ga", 0.1667, 0.8333, 0.379], ["Ga", 0.0, 0.0, 0.379], ["Ga", 0.1667, 0.3333, 0.379], ["Ga", 0.3333, 0.6667, 0.379], ["Ga", 0.3333, 0.1667, 0.379], ["Ga", 0.5, 0.5, 0.379], ["Ga", 0.6667, 0.8333, 0.379], ["Ga", 0.5, 0.0, 0.379], ["Ga", 0.6667, 0.3333, 0.379], ["Ga", 0.8333, 0.6667, 0.379], ["Ga", 0.8333, 0.1667, 0.379], ["N", 0.1667, 0.6667, 0.3653], ["N", 0.3333, 1.0, 0.3653], ["N", 0.1667, 0.1667, 0.3653], ["N", 0.3333, 0.5, 0.3653], ["N", 0.5, 0.8333, 0.3653], ["N", 0.5, 0.3333, 0.3653], ["N", 0.6667, 0.6667, 0.3653], ["N", 0.8333, 1.0, 0.3653], ["N", 0.6667, 0.1667, 0.3653], ["N", 0.8333, 0.5, 0.3653], ["N", 0.0, 0.8333, 0.3653], ["N", 1.0, 0.3333, 0.3653], ["H", 0.3333, 1.0, 0.3434], ["H", 0.1667, 0.1667, 0.3434], ["H", 0.3333, 0.5, 0.3434], ["H", 0.5, 0.8333, 0.3434], ["H", 0.6667, 0.6667, 0.3434], ["H", 0.6667, 0.1667, 0.3434], ["H", 0.8333, 0.5, 0.3434], ["H", 0.0, 0.8333, 0.3434], ["H", 1.0, 0.3333, 0.3434], ["Ga", 0.9935, 0.4967, 0.0011], ["Ga", 0.1706, 0.8343, 0.0003], ["Ga", 0.0058, 0.9985, 0.9975], ["Ga", 0.169, 0.3381, 0.9995], ["Ga", 0.336, 0.6654, 0.0024], ["Ga", 0.3377, 0.1669, 0.9992], ["Ga", 0.5023, 0.4995, 0.9982], ["Ga", 0.6705, 0.8373, 0.9986], ["Ga", 0.5026, 0.9992, 0.0026], ["Ga", 0.6624, 0.3291, 0.9979], ["Ga", 0.8322, 0.6643, 0.999], ["Ga", 0.8382, 0.1662, 0.0039], ["N", 0.1647, 0.6641, 0.0133], ["N", 0.3349, 0.0001, 0.0148], ["N", 0.169, 0.1692, 0.0117], ["N", 0.3361, 0.4992, 0.0138], ["N", 0.503, 0.8316, 0.0149], ["N", 0.5011, 0.3332, 0.0133], ["N", 0.6675, 0.6677, 0.0126], ["N", 0.8409, 0.9986, 0.0142], ["N", 0.6685, 0.1682, 0.0141], ["N", 0.8276, 0.4966, 0.0137], ["N", 0.0016, 0.8305, 0.0129], ["N", 0.0053, 0.3379, 0.0152], ["Ga", 0.166, 0.6665, 0.0556], ["Ga", 0.3333, 0.0003, 0.056], ["Ga", 0.1665, 0.1668, 0.0546], ["Ga", 0.334, 0.4993, 0.0556], ["Ga", 0.5013, 0.8332, 0.0561], ["Ga", 0.5004, 0.3335, 0.055], ["Ga", 0.6666, 0.6668, 0.0547], ["Ga", 0.8345, 0.9986, 0.0556], ["Ga", 0.6666, 0.1679, 0.0559], ["Ga", 0.8316, 0.4994, 0.0554], ["Ga", 0.9997, 0.8329, 0.055], ["Ga", 0.0016, 0.3347, 0.0563], ["N", 0.0, 0.5, 0.0694], ["N", 0.1667, 0.8333, 0.0694], ["N", 0.0, 0.0, 0.0694], ["N", 0.1667, 0.3333, 0.0694], ["N", 0.3333, 0.6667, 0.0694], ["N", 0.3333, 0.1667, 0.0694], ["N", 0.5, 0.5, 0.0694], ["N", 0.6667, 0.8333, 0.0694], ["N", 0.5, 0.0, 0.0694], ["N", 0.6667, 0.3333, 0.0694], ["N", 0.8333, 0.6667, 0.0694], ["N", 0.8333, 0.1667, 0.0694], ["Ga", 0.0, 0.5, 0.1114], ["Ga", 0.1667, 0.8333, 0.1114], ["Ga", 0.0, 0.0, 0.1114], ["Ga", 0.1667, 0.3333, 0.1114], ["Ga", 0.3333, 0.6667, 0.1114], ["Ga", 0.3333, 0.1667, 0.1114], ["Ga", 0.5, 0.5, 0.1114], ["Ga", 0.6667, 0.8333, 0.1114], ["Ga", 0.5, 0.0, 0.1114], ["Ga", 0.6667, 0.3333, 0.1114], ["Ga", 0.8333, 0.6667, 0.1114], ["Ga", 0.8333, 0.1667, 0.1114], ["N", 0.1667, 0.6667, 0.1252], ["N", 0.3333, 1.0, 0.1252], ["N", 0.1667, 0.1667, 0.1252], ["N", 0.3333, 0.5, 0.1252], ["N", 0.5, 0.8333, 0.1252], ["N", 0.5, 0.3333, 0.1252], ["N", 0.6667, 0.6667, 0.1252], ["N", 0.8333, 1.0, 0.1252], ["N", 0.6667, 0.1667, 0.1252], ["N", 0.8333, 0.5, 0.1252], ["N", 0.0, 0.8333, 0.1252], ["N", 1.0, 0.3333, 0.1252], ["Ga", 0.1667, 0.6667, 0.1671], ["Ga", 0.3333, 1.0, 0.1671], ["Ga", 0.1667, 0.1667, 0.1671], ["Ga", 0.3333, 0.5, 0.1671], ["Ga", 0.5, 0.8333, 0.1671], ["Ga", 0.5, 0.3333, 0.1671], ["Ga", 0.6667, 0.6667, 0.1671], ["Ga", 0.8333, 1.0, 0.1671], ["Ga", 0.6667, 0.1667, 0.1671], ["Ga", 0.8333, 0.5, 0.1671], ["Ga", 0.0, 0.8333, 0.1671], ["Ga", 1.0, 0.3333, 0.1671], ["N", 0.0, 0.5, 0.1809], ["N", 0.1667, 0.8333, 0.1809], ["N", 0.0, 0.0, 0.1809], ["N", 0.1667, 0.3333, 0.1809], ["N", 0.3333, 0.6667, 0.1809], ["N", 0.3333, 0.1667, 0.1809], ["N", 0.5, 0.5, 0.1809], ["N", 0.6667, 0.8333, 0.1809], ["N", 0.5, 0.0, 0.1809], ["N", 0.6667, 0.3333, 0.1809], ["N", 0.8333, 0.6667, 0.1809], ["N", 0.8333, 0.1667, 0.1809], ["Ga", 0.0, 0.5, 0.2228], ["Ga", 0.1667, 0.8333, 0.2228], ["Ga", 0.0, 0.0, 0.2228], ["Ga", 0.1667, 0.3333, 0.2228], ["Ga", 0.3333, 0.6667, 0.2228], ["Ga", 0.3333, 0.1667, 0.2228], ["Ga", 0.5, 0.5, 0.2228], ["Ga", 0.6667, 0.8333, 0.2228], ["Ga", 0.5, 0.0, 0.2228], ["Ga", 0.6667, 0.3333, 0.2228], ["Ga", 0.8333, 0.6667, 0.2228], ["Ga", 0.8333, 0.1667, 0.2228], ["N", 0.1667, 0.6667, 0.2366], ["N", 0.3333, 1.0, 0.2366], ["N", 0.1667, 0.1667, 0.2366], ["N", 0.3333, 0.5, 0.2366], ["N", 0.5, 0.8333, 0.2366], ["N", 0.5, 0.3333, 0.2366], ["N", 0.6667, 0.6667, 0.2366], ["N", 0.8333, 1.0, 0.2366], ["N", 0.6667, 0.1667, 0.2366], ["N", 0.8333, 0.5, 0.2366], ["N", 0.0, 0.8333, 0.2366], ["N", 1.0, 0.3333, 0.2366], ["H", 0.3333, 1.0, 0.2584], ["H", 0.1667, 0.1667, 0.2584], ["H", 0.3333, 0.5, 0.2584], ["H", 0.5, 0.8333, 0.2584], ["H", 0.6667, 0.6667, 0.2584], ["H", 0.6667, 0.1667, 0.2584], ["H", 0.8333, 0.5, 0.2584], ["H", 0.0, 0.8333, 0.2584], ["H", 1.0, 0.3333, 0.2584], ["O", 0.6746, 0.8448, 0.7367], ["O", 0.0239, 0.6762, 0.6868], ["Al", 0.3947, 0.5797, 0.6623], ["O", 0.8353, 0.5024, 0.9072], ["Al", 0.359, 0.84, 0.9495], ["Al", 0.509, 0.499, 0.9238], ["O", 0.2555, 0.6604, 0.8169], ["O", 0.9031, 0.7277, 0.7545], ["O", 0.7812, 0.4544, 0.714], ["O", 0.9918, 0.9875, 0.6396], ["Al", 0.5287, 0.7097, 0.7195], ["Al", 0.2057, 0.3187, 0.8415], ["O", 0.6311, 0.3484, 0.6428], ["Al", 0.0287, 0.8559, 0.879], ["Dy", 0.8557, 0.0485, 0.7145], ["O", 0.4809, 0.4874, 0.9599], ["Al", 0.7572, 0.572, 0.8847], ["Dy", 0.9246, 0.1047, 0.8786], ["O", 0.308, 0.1079, 0.8012], ["Al", 0.1011, 0.6373, 0.8327], ["Dy", 0.3655, 0.9847, 0.8796], ["Dy", 0.8449, 0.4871, 0.6705], ["Dy", 0.6727, 0.4978, 0.7468], ["O", 0.8698, 0.4759, 0.7696], ["O", 0.4983, 0.7254, 0.7947], ["Dy", 0.3587, 0.0098, 0.677], ["O", 0.5415, 0.1123, 0.9129], ["O", 0.696, 0.8546, 0.6394], ["O", 0.0787, 0.1864, 0.6911], ["Al", 0.9968, 0.6548, 0.7713], ["Al", 0.1003, 0.341, 0.6747], ["O", 0.8625, 0.183, 0.9658], ["O", 0.0175, 0.6894, 0.8074], ["Dy", 0.8302, 0.832, 0.9331], ["O", 0.5178, 0.7287, 0.6817], ["O", 0.7165, 0.9338, 0.9042], ["O", 0.8318, 0.2024, 0.7437], ["Al", 0.4291, 0.732, 0.8287], ["Dy", 0.789, 0.4473, 0.8147], ["O", 0.1352, 0.6714, 0.8692], ["O", 0.027, 0.5498, 0.6398], ["Al", 0.1828, 0.9829, 0.9405], ["O", 0.1568, 0.3803, 0.9598], ["Al", 0.8382, 0.8354, 0.6542], ["O", 0.8254, 0.6438, 0.9591], ["O", 0.9707, 0.3762, 0.6854], ["O", 0.9954, 0.9959, 0.7413], ["O", 0.7716, 0.8783, 0.7879], ["O", 0.4629, 0.302, 0.7573], ["O", 0.0928, 0.8113, 0.9106], ["O", 0.0795, 0.1385, 0.8328], ["O", 0.3595, 0.3105, 0.8502], ["O", 0.7998, 0.2056, 0.8648], ["O", 0.2097, 0.8498, 0.6407], ["Dy", 0.965, 0.4178, 0.7314], ["Dy", 0.9683, 0.4097, 0.8805], ["Al", 0.1562, 0.0299, 0.8227], ["O", 0.1706, 0.0102, 0.6834], ["Dy", 0.5242, 0.7584, 0.8903], ["O", 0.3398, 0.1422, 0.9605], ["Dy", 0.2765, 0.565, 0.7753], ["O", 0.8237, 0.6776, 0.6419], ["Al", 0.985, 0.3338, 0.9471], ["O", 0.3081, 0.6429, 0.6408], ["O", 0.6524, 0.331, 0.9569], ["O", 0.4282, 0.2785, 0.6909], ["O", 0.2909, 0.7861, 0.6891], ["O", 0.1269, 0.2784, 0.6409], ["Al", 0.2855, 0.7822, 0.7269], ["O", 0.8444, 0.1459, 0.8038], ["O", 0.1262, 0.5348, 0.9197], ["Al", 0.1591, 0.6967, 0.9056], ["O", 0.6549, 0.2363, 0.7959], ["O", 0.965, 0.464, 0.8356], ["O", 0.475, 0.8778, 0.8521], ["O", 0.6642, 0.6349, 0.9064], ["Al", 0.2663, 0.5317, 0.9386], ["O", 0.9157, 0.2465, 0.9149], ["Dy", 0.4362, 0.351, 0.8043], ["O", 0.5079, 0.5459, 0.729], ["Dy", 0.4363, 0.0952, 0.7677], ["O", 0.1358, 0.6668, 0.7496], ["O", 0.275, 0.4575, 0.6857], ["O", 0.507, 0.9793, 0.9636], ["Dy", 0.3109, 0.3395, 0.7217], ["O", 0.3191, 0.1791, 0.6406], ["O", 0.2771, 0.4075, 0.8072], ["Al", 0.6132, 0.8559, 0.7709], ["O", 0.5063, 0.9724, 0.6436], ["O", 0.165, 0.9435, 0.8535], ["O", 0.9749, 0.9569, 0.8976], ["O", 0.4, 0.7265, 0.7396], ["O", 0.5064, 0.1676, 0.8545], ["O", 0.8706, 0.7176, 0.8632], ["Al", 0.9061, 0.0331, 0.8137], ["O", 0.0323, 0.9716, 0.9585], ["Al", 0.9143, 0.8817, 0.7689], ["Dy", 0.6513, 0.0893, 0.8361], ["Dy", 0.7159, 0.723, 0.8286], ["O", 0.3243, 0.9574, 0.7315], ["O", 0.6553, 0.5357, 0.7968], ["O", 0.8545, 0.8586, 0.6904], ["Dy", 0.0218, 0.8495, 0.7109], ["O", 0.6937, 0.0266, 0.6872], ["O", 0.6569, 0.4595, 0.8562], ["O", 0.4987, 0.3476, 0.9072], ["O", 0.4689, 0.488, 0.6426], ["Al", 0.4983, 0.3115, 0.869], ["O", 0.1097, 0.3347, 0.8686], ["O", 0.3917, 0.5553, 0.913], ["Dy", 0.6958, 0.073, 0.934], ["O", 0.9434, 0.4608, 0.9617], ["O", 0.0019, 0.9383, 0.8019], ["O", 0.7942, 0.9459, 0.8431], ["Al", 0.4629, 0.1976, 0.9307], ["O", 0.5178, 0.6631, 0.8491], ["O", 0.5864, 0.9997, 0.7749], ["O", 0.2129, 0.8539, 0.9605], ["O", 0.3347, 0.678, 0.9622], ["O", 0.2928, 0.076, 0.9113], ["O", 0.1657, 0.4077, 0.7433], ["Al", 0.4713, 0.3338, 0.6562], ["Al", 0.1588, 0.6967, 0.6614], ["Al", 0.749, 0.1646, 0.7765], ["O", 0.6973, 0.87, 0.9603], ["Al", 0.136, 0.1197, 0.661], ["O", 0.3478, 0.8069, 0.9118], ["Al", 0.5954, 0.9002, 0.6635], ["Al", 0.8102, 0.4864, 0.9451]]}, "definitions": "The barrier for holes is the channel's valence edge less the insulator's, and that for electrons is the insulator's conduction edge less the channel's. By our own rule, the glass's valence edge passes over one filled level for every 20 anions, which in oxides usually puts it 0.2 to 0.7 eV under the highest, and with nitrogen can put it further. Its conduction edge passes over up to as many empty levels that are spread over fewer than ten atoms.", "run_times": ["r²SCAN and HSE06 on the channel's crystal in our DFT code (4 atoms): 11 s on 16 vCPUs (Intel Xeon).", "melt, quench and vibrations of the glass with PET-MAD, 6 runs (110 atoms): 1,160 to 1,350 s each on 4 vCPUs (Intel Xeon).", "r²SCAN relaxation of the glass in our DFT code, 6 runs (110 atoms): 170 to 516 s each on 16 vCPUs (Intel Xeon).", "levels of the glass in our DFT code, once with HSE06 and twice with dielectric-dependent PBE0, 6 runs (110 atoms): 285 to 752 s each on 16 vCPUs (Intel Xeon).", "melt and quench of the insulator on the channel with PET-MAD, 10 runs (297 atoms): 552 to 1,743 s each on 16 vCPUs (AMD EPYC, Intel Xeon).", "r²SCAN relaxation of the stack in our DFT code, 10 runs (387 atoms): 544 to 1,242 s each on 16 vCPUs (Intel Xeon)."]}